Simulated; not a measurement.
{"formula": "BaZrS3", "space_group": "Pnma", "property": "point defect", "of": {"defect": "La on Ba's site"}, "method": {"name": "HSE06 supercell at one k-point, with the atoms held where r²SCAN+rVV10 left them after a search in PBEsol, and corrected for its size", "program": "VASP 6.6.1, with our DFT code for the band gap and the permittivities, and pydefect 0.10.1 for the correction", "known_error": "Twenty donors' levels were 0.13 eV from measured ones on average, but the eight deeper than 0.1 eV were 0.3 off and the worst 1.2."}, "notes": ["Charges from +1 to −1 were calculated, in a supercell of 60 atoms whose images lie 10.0 Å apart. There, at one mean-value k-point, away from Γ, VASP relaxed ten defect structures with PBEsol, and then, with r²SCAN+rVV10, the best at each charge that the defect held. A relaxation stops, often at its first step in the second functional, once it is predicted to gain under 4 meV more in the first or 8 meV in the second, and that gain is counted. One that runs out of steps may have up to 50 meV left. The size correction (after Kumagai and Oba) uses a static permittivity of 59 to 66 by axis.", "Only the nearest neighbours are listed, so longer bonds may be left out.", "A shallow level's depth isn't the hybrid's own, since the model takes its mass and permittivity from the study in r²SCAN.", "The remaining notes are on the crystal's structure and ground state.", "The gap in r²SCAN+rVV10 is typically 20 to 30% too narrow, by our tests."], "caution": "Some of these results are doubtful; see the notes after them.", "values": {"host_band_gap_eV": 1.81, "stable_charges": [1, 0], "transition_levels": [{"charges": "+1/0", "above_valence_band_eV": 1.81, "below_conduction_band_eV": 0.0, "kind": "shallow donor"}]}, "structure": {"cell": {"a": 7.098, "b": 9.993, "c": 7.011}, "sites": [["Ba", "4c", 0.0467, 0.25, 0.4902], ["Zr", "4a", 0, 0, 0], ["S", "4c", 0.4951, 0.25, 0.5633], ["S", "8d", 0.2105, 0.533, 0.7105]], "relaxed_in": "r²SCAN+rVV10", "starting_structure": "a calculated one from the Materials Project"}, "ground_state": {"method": "r²SCAN+rVV10", "program": "our DFT code", "energy_above_hull_meV_per_atom": 0, "magnetic_order": "none"}, "notes_on_the_results": {"notes": ["VASP then ran HSE06 on two of the defect's structures and on the perfect cell, with the atoms held. Those are the states that were stable in r²SCAN or might become so, with any other spin that lay lowest in PBEsol but that neither of the two could hold, and the hybrid hasn't tested any other charge. The valence-band top is the perfect cell's highest level, moved by r²SCAN's step from its k-point to the true top, and the gap of 1.8 eV is HSE06's by our DFT code.", "As the Fermi level rises through the gap, the defect's charge goes from +1 to 0. (+1/0) is shallow: no deeper state of its electron was found, and a hydrogen-like model with a calculated band mass of 0.36 free-electron masses binds it by under 0.01 eV. No negative state was found to be stable in the gap.", "Counting from the valence-band top, the study from r²SCAN+rVV10's energies, in the same gap, has (+1/0) shallow, under 0.01 eV from the conduction-band bottom by a hydrogen-like model.", "At a charge of +1, it has 8 S at 2.96 to 3.30 Å, where Ba had 8 S at 3.15 to 3.43 Å, and lies 0.3 Å off the site.", "In HSE06 some of the charge is in a band at a charge of 0, so that state is left out.", "Where La has a partly filled d or f shell, its levels are less sure, since its structures and spins come from semilocal functionals, and a hybrid too can misplace such a shell. At a charge of −1 the extra electrons spread widely from each of the search's usual starting structures that settled in PBEsol, whose conduction band lies too low. So four distorted starting structures were relaxed again at a k-point where that band lies 0.60 eV higher. None gave a settled structure with those electrons localised in the gap. A DX centre isn't ruled out.", "These further numbers aren't settled. A state at a charge of 0 isn't counted, since some of the charge is in a band. If it is counted, then by HSE06's own states, at +1 and 0, (+1/0) lies 0.37 eV inside the conduction band. The energy of so spread an electron depends on the cell. At its one k-point, the perfect crystal's lowest empty level lies 0.52 eV above the conduction-band bottom, and the electron gains up to 0.09 eV by exchange with itself."]}, "run_times": {"this_property": ["Our DFT code, r²SCAN single point, 2 runs (20 atoms): 14 s (24 k-points) and 29 s (90 k-points) on 4 vCPUs (Intel Xeon 6975P-C).", "Our DFT code, r²SCAN single point with band energies, 4 runs (20 atoms): from 12 s (32 k-points, bands at 4 k-points) to 36 s (24 k-points, bands at 57 k-points) on 4 vCPUs, summing to 1.8 min.", "Our DFT code, HSE06 single point with band energies (20 atoms, 32 k-points, bands at 4 k-points): 2.2 min on 32 vCPUs (AMD EPYC).", "Our DFT code, r²SCAN DFPT Γ-point phonons, permittivity and Born charges with their ground state (20 atoms, 72 k-points, further k-points of its own for the field's response): 2.7 min on 16 vCPUs (AMD EPYC).", "pydefect, finite-size charge corrections, 10 runs: 2 to 4 s each on 4 vCPUs (AMD EPYC), summing to 32 s.", "Its runs, timed or not, include those on the perfect crystal, and the semilocal search for the defect's structures."]}}